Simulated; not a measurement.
{"formula": "C20H14F4I2N2O4", "space_group": "P-1", "property": "electric field gradients and quadrupole couplings", "method": {"name": "r²SCAN+rVV10", "program": "dft", "known_error": "In our tests on 74 crystals, 83 quadrupole couplings of various elements lay typically 10% from the measured ones, and within 25% four times in five, though small ones can be far off."}, "notes": ["The gradients are for atoms at rest. Vzz is the tensor's principal value of largest size. A coupling is the size of eQVzz/h, for the isotope's tabulated quadrupole moment Q (Stone, IAEA, INDC(NDS)-0833, 2021). A site's number counts its element's sites in the structure's order.", "Spin–orbit coupling is left out, which can move the gradients at and beside I. In our tests it moved some heavy elements' by next to nothing, and Bi's in Bi₂Se₃ by over half.", "Our tests had no ²H, and no ¹⁴N in a molecule. Where water or a CH₃, NH₃ or NH₄ group turns, a measured coupling is an average, and can be far smaller.", "The remaining notes are on the crystal's structure and ground state.", "In a crystal of molecules, the gap in r²SCAN+rVV10 was typically 35 to 45% narrower than by G₀W₀ in our tests."], "caution": "Some of these results are doubtful; see the notes after them.", "structure": {"cell": {"a": 3.991, "b": 10.545, "c": 12.545, "alpha": 92.09, "beta": 97.93, "gamma": 90.15}, "sites": [["C", "2i", -0.0058, 0.1247, 0.4723], ["C", "2i", 0.1134, 0.9099, 0.4323], ["C", "2i", 0.1099, 0.0353, 0.4024], ["C", "2i", 0.2994, 0.1403, 0.9608], ["C", "2i", 0.33, 0.6423, 0.0007], ["C", "2i", 0.3442, 0.2132, 0.874], ["C", "2i", 0.3928, 0.7202, 0.9192], ["C", "2i", 0.3975, 0.5906, 0.1931], ["C", "2i", 0.466, 0.6753, 0.1062], ["C", "2i", 0.4772, 0.4561, 0.6253], ["H", "2i", 0.1561, 0.0522, 0.9478], ["H", "2i", 0.1787, 0.5575, 0.9813], ["H", "2i", 0.2349, 0.1833, 0.7932], ["H", "2i", 0.2927, 0.6961, 0.8361], ["H", "2i", 0.2559, 0.5483, 0.3843], ["H", "2i", 0.3211, 0.4148, 0.5547], ["H", "2i", 0.408, 0.5545, 0.6408], ["O", "2i", 0.1926, 0.5043, 0.18], ["O", "2i", 0.414, 0.3796, 0.7129], ["N", "2i", 0.4259, 0.1727, 0.0624], ["I", "2i", 0.2551, 0.0868, 0.255], ["F", "2i", -0.0206, 0.2478, 0.4483], ["F", "2i", 0.2246, 0.8184, 0.3692]], "relaxed_in": "r²SCAN+rVV10", "starting_structure": "a measured one from the Crystallography Open Database"}, "values": {"sites": {"C1": {"Vzz_1e21_V_per_m2": 4.14, "asymmetry": 0.54}, "C2": {"Vzz_1e21_V_per_m2": 4.04, "asymmetry": 0.56}, "C3": {"Vzz_1e21_V_per_m2": -1.38, "asymmetry": 0.06}, "C4": {"Vzz_1e21_V_per_m2": 2.94, "asymmetry": 0.67}, "C5": {"Vzz_1e21_V_per_m2": 3.39, "asymmetry": 0.12}, "C6": {"Vzz_1e21_V_per_m2": 3.22, "asymmetry": 0.09}, "C7": {"Vzz_1e21_V_per_m2": 3.17, "asymmetry": 0.68}, "C8": {"Vzz_1e21_V_per_m2": -3.23, "asymmetry": 0.97}, "C9": {"Vzz_1e21_V_per_m2": 2.87, "asymmetry": 0.58}, "C10": {"Vzz_1e21_V_per_m2": 4.84, "asymmetry": 0.03}, "H1": {"Vzz_1e21_V_per_m2": 2.82, "asymmetry": 0.08, "isotope": "2H", "quadrupole_coupling_size_MHz": 0.195, "highest_NQR_line_MHz": 0.15}, "H2": {"Vzz_1e21_V_per_m2": 2.89, "asymmetry": 0.03, "isotope": "2H", "quadrupole_coupling_size_MHz": 0.2, "highest_NQR_line_MHz": 0.151}, "H3": {"Vzz_1e21_V_per_m2": 2.88, "asymmetry": 0.05, "isotope": "2H", "quadrupole_coupling_size_MHz": 0.199, "highest_NQR_line_MHz": 0.152}, "H4": {"Vzz_1e21_V_per_m2": 2.8, "asymmetry": 0.07, "isotope": "2H", "quadrupole_coupling_size_MHz": 0.194, "highest_NQR_line_MHz": 0.149}, "H5": {"Vzz_1e21_V_per_m2": 2.77, "asymmetry": 0.1, "isotope": "2H", "quadrupole_coupling_size_MHz": 0.191, "highest_NQR_line_MHz": 0.148}, "H6": {"Vzz_1e21_V_per_m2": 2.78, "asymmetry": 0.09, "isotope": "2H", "quadrupole_coupling_size_MHz": 0.192, "highest_NQR_line_MHz": 0.149}, "H7": {"Vzz_1e21_V_per_m2": 2.71, "asymmetry": 0.09, "isotope": "2H", "quadrupole_coupling_size_MHz": 0.188, "highest_NQR_line_MHz": 0.145}, "O1": {"Vzz_1e21_V_per_m2": -15.0, "asymmetry": 0.03, "isotope": "17O", "quadrupole_coupling_size_MHz": 9.28, "highest_NQR_line_MHz": 2.78}, "O2": {"Vzz_1e21_V_per_m2": 15.7, "asymmetry": 0.39, "isotope": "17O", "quadrupole_coupling_size_MHz": 9.71, "highest_NQR_line_MHz": 2.83}, "N": {"Vzz_1e21_V_per_m2": -8.78, "asymmetry": 0.35, "isotope": "14N", "quadrupole_coupling_size_MHz": 4.34, "highest_NQR_line_MHz": 3.64}, "I": {"Vzz_1e21_V_per_m2": 133, "asymmetry": 0.07, "Vzz_axis": "towards a neighbouring C", "isotope": "127I", "quadrupole_coupling_size_MHz": 2213, "highest_NQR_line_MHz": 663}, "F1": {"Vzz_1e21_V_per_m2": 28.3, "asymmetry": 0.15}, "F2": {"Vzz_1e21_V_per_m2": 28.2, "asymmetry": 0.15}}}, "ground_state": {"method": "r²SCAN+rVV10", "program": "dft", "energy_above_hull_meV_per_atom": 341, "magnetic_order": "none"}, "notes_on_the_results": {"notes": ["By Löwdin's projections, I's p orbital along the axis of Vzz holds 0.98 electrons, and the two across it 1.93 each on average. These counts move charge from anions to cations, so they compare only between sites with like neighbours, and to about 0.03 electron. In our tests such counts followed large changes of a gradient, but not always those of about 10%.", "Where the asymmetry is near 1, Vzz's sign and axis say little.", "The remaining notes are on the crystal's structure and ground state.", "Its volume ends 8% smaller than in the measured structure from which it began. The calculation leaves out thermal and zero-point expansion."]}, "run_times": {"this_property": ["r²SCAN+rVV10 single point with electric field gradients (46 atoms, 90 k-points): 40 s on 16 vCPUs (Intel Xeon).", "r²SCAN+rVV10 single point (46 atoms, 90 k-points): 48 s on 16 vCPUs (Intel Xeon).", "Together these used 23 vCPU-minutes."]}}